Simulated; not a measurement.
{"formula": "KCrS2", "space_group": "R-3m", "property": "phonon spectrum", "method": {"name": "harmonic phonons by finite displacements in r²SCAN", "program": "The DFT code for the forces and phonopy 4.13 for the interpolation, with our own scripts for the force constants and sums", "known_error": "In our tests of r²SCAN on magnetic insulators, mostly with a U, the highest optical frequency at Γ, without any longitudinal shift, was typically 1% from the measured one and at worst 35% (17 crystals), and the entropy, which lacks the spins' part, up to 22% too low (4)."}, "notes": ["The force constants are from frozen waves at 8 distinct wavevectors, on a superlattice that is at least 14 Å across.", "The LO–TO splitting is from Born charges and ε∞ found by perturbation theory with PBEsol+U, on the crystal as relaxed in PBEsol+U, with a U of 2.8 eV on Cr, so the longitudinal modes and the highest frequency are less sure than the rest.", "The optical frequencies at Γ are without the shift of the longitudinal modes.", "The sums over the modes are given whether or not the crystal survives to each temperature, and leave out anharmonicity, thermal expansion and the spins' part.", "An instability between the calculated wavevectors could be missed, as could a weak one to a uniform strain.", "The Debye temperature is that of a Debye spectrum with the same mean frequency, and can lie far from the usual one, which rests on the sound waves.", "The dispersion's lines are in the reciprocal axes of the conventional cell, and run from Γ up to the wave that doubles the primitive cell. A point with * is interpolated, which is least sure for the lowest branches, and can make a real mode imaginary. At ζ = 0 the longitudinal modes have their shift for that direction.", "Wavevectors q are in the reciprocal axes of the conventional cell.", "The remaining notes are on the crystal's structure and ground state.", "r²SCAN can choose the wrong magnetic order, or give one to a crystal that really has none."], "caution": "The crystal's structure or ground state is in some doubt; see the notes after the results.", "structure": {"cell": {"a": 3.649, "c": 21.251}, "sites": [["K", "3a", 0, 0, 0], ["Cr", "3b", 0, 0, 0.5], ["S", "6c", 0, 0, 0.2261]], "relaxed_in": "r²SCAN", "starting_structure": "a measured one from the Crystallography Open Database"}, "values": {"has_imaginary_modes": false, "highest_frequency_cm-1": 352, "optical_frequencies_at_gamma_cm-1": [119, 119, 182, 249, 249, 290, 290, 312, 335], "highest_longitudinal_frequency_at_gamma_cm-1": 350, "frequencies_at_zone_boundary_cm-1": {"q = (0, 0, 3/2)": [62, 62, 98, 98, 108, 168, 251, 251, 289, 289, 326, 352], "q = (0, 1/2, 1)": [104, 113, 151, 174, 184, 237, 240, 249, 276, 286, 302, 309], "q = (1/2, 0, 1/2)": [106, 131, 152, 170, 170, 242, 244, 249, 274, 283, 304, 311]}, "dispersion_cm-1": {"(ζ, 0, 0)": {"ζ = 0": [0, 0, 0, 119, 121, 182, 249, 249, 290, 312, 334, 335], "ζ = 3/8*": [105, 131, 139, 154, 161, 218, 249, 266, 274, 282, 296, 329], "ζ = 3/4": [80, 81, 125, 137, 161, 186, 251, 270, 280, 294, 304, 328], "ζ = 9/8*": [69, 79, 102, 102, 124, 166, 252, 258, 285, 304, 320, 341], "ζ = 3/2": [104, 113, 151, 174, 184, 237, 240, 249, 276, 286, 302, 309]}, "(ζ, ζ, 0)": {"ζ = 0": [0, 0, 0, 119, 121, 182, 249, 249, 290, 312, 334, 335], "ζ = 1/6*": [80, 123, 137, 138, 161, 178, 257, 269, 277, 294, 302, 328], "ζ = 1/4": [108, 127, 144, 170, 194, 228, 252, 264, 272, 283, 295, 303], "ζ = 1/3*": [127, 133, 137, 177, 230, 231, 250, 252, 265, 290, 291, 293], "ζ = 1/2": [104, 113, 151, 174, 184, 237, 240, 249, 276, 286, 302, 309]}, "(0, 0, ζ)": {"ζ = 0": [0, 0, 0, 119, 119, 215, 249, 249, 290, 290, 312, 350], "ζ = 3/8*": [20, 20, 35, 117, 117, 210, 249, 249, 289, 289, 315, 350], "ζ = 3/4*": [39, 39, 67, 111, 111, 196, 250, 250, 289, 289, 320, 351], "ζ = 9/8*": [55, 55, 95, 103, 103, 178, 251, 251, 289, 289, 324, 352], "ζ = 3/2": [62, 62, 98, 98, 108, 168, 251, 251, 289, 289, 326, 352]}}, "density_of_states": {"bin_width_cm-1": 20, "percent_of_modes": [0, 0, 1, 2, 4, 8, 11, 7, 9, 3, 2, 4, 12, 11, 16, 6, 5, 1]}, "mean_frequency_cm-1": 214, "mean_frequency_by_element_cm-1": {"K": 135, "Cr": 224, "S": 249}, "debye_temperature_of_the_mean_frequency_K": 411, "widest_gap_cm-1": 0, "zero_point_energy_meV_per_atom": 39.8, "vibrational_free_energy_meV_per_atom": {"50 K": 40, "100 K": 37, "200 K": 24, "298 K": 0, "600 K": -114, "1000 K": -324}, "vibrational_entropy_J_per_K_mol_atoms": {"50 K": 1.6, "100 K": 7.2, "200 K": 18.8, "298 K": 27.4, "600 K": 43.9, "1000 K": 56.5}, "isochoric_heat_capacity_J_per_K_mol_atoms": {"50 K": 4.2, "100 K": 12.4, "200 K": 20.3, "298 K": 22.6, "600 K": 24.3, "1000 K": 24.7}, "isochoric_specific_heat_at_298_K_J_per_g_K": 0.583, "mean_on_site_force_constant_N_per_m": {"K": 45, "Cr": 171, "S": 125}, "rms_displacement_along_one_axis_at_298_K_Å": {"K": 0.115, "Cr": 0.076, "S": 0.082}, "rms_displacement_along_one_axis_at_0_K_Å": {"K": 0.059, "Cr": 0.042, "S": 0.049}, "rms_displacement_by_axis_at_298_K_Å": {"K": {"c": 0.109, "perpendicular to c": 0.117}, "Cr": {"c": 0.081, "perpendicular to c": 0.072}, "S": {"c": 0.084, "perpendicular to c": 0.081}}}, "ground_state": {"method": "r²SCAN", "program": "dft", "energy_above_hull_meV_per_atom": 0, "magnetic_order": "ferromagnetic", "kind_of_order_is_decided_in_this_method": false}, "notes_on_the_results": {"notes": ["The zone's boundary is listed only where a wave doubles the cell. The softest mode there has 50% of its kinetic energy on Cr and 50% on S, and moves the atoms mostly perpendicular to c. Cr moves furthest.", "The spectrum has no gap wider than 6 cm⁻¹.", "The forces are those of its calculated ferromagnetic order at 0 K.", "The remaining notes are on the crystal's structure and ground state.", "The magnetic order is undecided, since the lowest states are too close to rank with confidence.", "The gap depends on the order: in r²SCAN and on the same k-points, another state, with opposed spins and no net moment, has a gap that is 0.19 eV wider.", "Without a U, the gap in r²SCAN of a compound with moments on an open d shell can be several times too narrow."]}, "run_times": {"this_property": ["r²SCAN single point (4 atoms, 512 k-points, spin-polarised): 10 s on 4 vCPUs (AMD EPYC).", "r²SCAN single point, 33 runs (spin-polarised): from 9 s (4 atoms, 512 k-points) to 38 s (16 atoms, 128 k-points) on 16 vCPUs (AMD EPYC), summing to 13 min.", "PBEsol+U single point, 2 runs (4 atoms, spin-polarised): 5 s (128 k-points) and 6 s (500 k-points) on 4 vCPUs.", "PBEsol+U relaxation (4 atoms, 128 k-points, spin-polarised, 5 steps): 9 s on 4 vCPUs (Intel Xeon).", "PBEsol+U single point with band energies, 3 runs (4 atoms, 500 k-points, spin-polarised): from 6 s (bands at 43 k-points) to 10 s (bands at 95 k-points) on 4 vCPUs (AMD EPYC), summing to 23 s.", "PBEsol+U DFPT permittivity and Born charges with their ground state (4 atoms, 242 k-points, further k-points of its own for the field's response, spin-polarised): 24 s on 4 vCPUs (Intel Xeon).", "phonopy, phonon spectrum and thermal properties from given force constants (4 atoms): 2 s on 4 vCPUs (AMD EPYC).", "phonopy, phonon density of states from given force constants (4 atoms): 2 s on 4 vCPUs (AMD EPYC).", "phonopy, phonon dispersion from given force constants (4 atoms): 2 s on 4 vCPUs (AMD EPYC).", "Together these used 3.4 vCPU-hours."]}}